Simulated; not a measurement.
{"formula": "ZrCl4", "space_group": "P2/c", "property": "relaxed structure and ground state", "method": {"name": "BEEF-vdW", "program": "VASP 6.6.1", "in_general": "The crystal is relaxed with density functional theory in VASP, a plane-wave PAW code, using BEEF-vdW, a nonlocal van der Waals functional that was trained on molecules, solids and surfaces, with spin. DFT starts from a learned potential's guess (PET-MAD or PET-OMat) where that lies near the starting structure, and from the starting structure too where the guess goes far. A few collinear magnetic orders are tried wherever a moment survives, and the relaxation keeps the starting symmetry unless such an order lowers it. All this is at 0 K, for perfectly ordered crystals, without zero-point energy, spin–orbit coupling or a Hubbard U. VASP gives the energies, forces and stresses, and our own optimiser moves the atoms and the cell, with the stress corrected for the finite cutoff.", "caveats": ["A structure of 1931 has it as cubic. This is the accepted monoclinic one, with chains of octahedra."]}, "values": {"volume_Å3_per_atom": 30.77, "density_g_per_cm3": 2.51, "formation_energy_eV_per_atom": -1.971, "band_gap_eV": 3.67, "least_direct_gap_eV": 3.74, "magnetic_order": "none"}, "structure": {"cell": {"a": 6.576, "b": 7.742, "c": 6.375, "beta": 108.57}, "sites": [["Zr", "2e", 0, 0.1617, 0.25], ["Cl", "4g", 0.2202, 0.1044, 0.9984], ["Cl", "4g", 0.2497, 0.3544, 0.4725]], "relaxed_in": "BEEF-vdW", "starting_structure": "a measured one from the Crystallography Open Database", "before_relaxation": {"space_group": "P2/c", "cell": {"a": 6.361, "b": 7.407, "c": 6.256, "beta": 109.3}, "sites": [["Zr", "2e", 0, 0.1641, 0.25], ["Cl", "4g", 0.2263, 0.1076, 0.9978], ["Cl", "4g", 0.2552, 0.3629, 0.4795]]}}, "measured": ["Measured at an unlisted temperature: a = 6.361 Å, b = 7.407 Å, c = 6.256 Å and β = 109.30° (Krebs, Zeitschrift für anorganische und allgemeine Chemie 378, 263, 1970; COD 1537550). The relaxed volume is 10.6% larger. In the measured cell, the relaxed fractional coordinates put every atom within 0.08 Å of its measured place."], "notes_on_the_results": {"notes": ["Relaxed ZrCl₄: space group P2/c, 10 atoms in the primitive cell, 30.77 Å³ per atom, 2.51 g/cm³", "Neighbours: Zr has 6 Cl (2 at 2.34, 2 at 2.52 and 2 at 2.72 Å) [ZrCl₆ octahedron, uneven bonds, angles 79 to 101°]. Cl1 has 2 Zr at 2.52 and 2.72 Å (101° apart). Cl2 has 1 Zr at 2.34 Å.", "The strongest bonds, judged by their lengths, form chains, and the shortest contact between those is Cl–Cl at 3.90 Å.", "Formation energy: −1.971 eV per atom, from hcp Zr (space group P6_3/mmc) and Cl₂ molecules.", "Magnetism: no moments survive from a start with parallel spins.", "Band gap (BEEF-vdW): 3.67 eV, indirect, from Γ to the zone-boundary point k = (0.5, 0.5, 0). The least direct gap is 3.74 eV, at Γ. Here k is in the reciprocal axes of the conventional cell."]}, "run_times": {"this_calculation": ["VASP, BEEF-vdW single point (10 atoms, 16 k-points, spin-polarised, light settings): 47 s on 16 vCPUs (AMD EPYC).", "The learned potential PET-OMat, finite-difference Hessian to precondition DFT's relaxation, 2 runs (10 atoms): 11 to 13 s each on 4 vCPUs (AMD EPYC).", "VASP, BEEF-vdW relaxation, 2 runs (10 atoms): 4.3 min (72 k-points, 3 steps) and 8.8 min (16 k-points, 5 steps) on 16 vCPUs (AMD EPYC).", "VASP, BEEF-vdW single point with band energies (10 atoms, 36 k-points, bands at 148 k-points): 2.7 min on 16 vCPUs (Intel Xeon).", "Together these used 4.4 vCPU-hours."]}}